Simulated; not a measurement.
{"material": "amorphous As₃₁Se₄₀Te₂₉", "family": "selector and phase-change alloys", "design": {"base": "Se", "second": "As", "second_percent": 31, "third": "Te", "third_percent": 29, "fourth": null, "fourth_percent": 0}, "nominal_atomic_percent": {"As": 31.0, "Se": 40.0, "Te": 29.0}, "method": "One cell of this glass, which learned potentials quenched from the melt and DFT then relaxed. One cell's values scatter about the glass's. The melts were cooled under a load, which was chosen to bring six trial glasses near their measured densities. So fast a quench leaves more disorder than a real glass has, and the composition may really crystallise or unmix. VASP then calculated the cells in r²SCAN+rVV10 at one k-point, without spin. A cell counts as relaxed if no force is over 0.15 eV/Å. A learned potential proposes how the ions follow a strain or a field, and directions in which it slides are pinned. That can leave one cell's modulus a fifth too high. The moduli are Voigt's averages, an upper bound. Neighbours are counted within 0.4 Å of the sum of their covalent radii but not across four-membered rings, and their means are over the atoms. The mean bond length averages each kind of bond's median. The formation energy is from the elements' crystals and molecules, whose runs had their own cutoff and k-meshes, with no correction. The electrons' responses are plain r²SCAN's. The spectrum is of independent electrons on a finer mesh, with the empty bands raised by HSE06's shift. Tauc's line is fitted where α is 100,000 to 400,000 per cm. The index is at 1550 nm, from that spectrum alone. The index leaves out the defects' absorption, below the Tauc gap or under 0.25 eV in r²SCAN. A nearly gapless cell's index can be a fifth from the others'.", "check_against_measurements": {"summary": "Against measurements on chalcogenide films and glasses, this method's mean error, and its root-mean-square error in a change, were: density 3% low and 4% (32 cases, and 1 with no value); Young's modulus 14% low and 20% (32 cases); index 7% high and 11% (18 cases); dielectric constant κ 4% high and 24% (8 cases, and 2 with no value); Tauc gap 22% low and 29% (27 cases). Over amorphous materials of all sorts, they were 1% high and 2% for 50 bond lengths, and 1% high and 13% for 53 coordination numbers. Between like materials the Tauc gap did no better than predicting no change. There were too few cases to judge dielectric constant κ. No formation energy or thermal conductivity was compared.", "properties": {"density": {"bar": "met", "least_change_taken_as_resolved": "10%"}, "Young's modulus": {"bar": "missed, with an error in a change of 20%, against a bar of 13% and 44% for predicting no change", "least_change_taken_as_resolved": "22%"}, "refractive index": {"bar": "missed, with an error in a change of 11%, against a bar of 3.5% and 22% for predicting no change", "least_change_taken_as_resolved": "13%"}, "mean bond length": {"bar": "missed, with an error in a change of 2.7% among films, against a bar of 2% and 22% for predicting no change", "least_change_taken_as_resolved": "4%"}, "mean coordination number": {"bar": "missed, with an error in a change of 13% (15% among films), against a bar of 10% and 69% for predicting no change", "least_change_taken_as_resolved": "17%"}}, "failed": {"Tauc gap, between like materials": "an error in a change of 29%, against a bar of 9% and 24% for predicting no change"}}, "atoms_in_the_cell": {"As": 30, "Se": 39, "Te": 28}, "density_g_per_cm3": 4.885, "youngs_modulus_gpa": 17.331, "mean_coordination": 2.351, "mean_bond_length_angstrom": 2.539, "formation_energy_ev_per_atom": 0.019, "static_dielectric_constant": 16.937, "refractive_index": 3.445, "tauc_gap_ev": 1.131, "bulk_modulus_gpa": 13.552, "shear_modulus_gpa": 6.734, "electronic_dielectric_constant": 10.805, "hse06_gap_between_levels_at_gamma_ev": 1.127, "failures": [], "structure_from_the_learned_potential": {"cubic_cell_side_angstrom": 14.404, "positions_angstrom": {"As": [[1.193, 9.748, 3.114], [8.249, 7.892, 7.662], [3.73, 2.966, 11.449], [6.814, 13.749, 14.328], [4.866, 12.264, 2.612], [2.131, 11.685, 5.709], [11.572, 10.149, 5.738], [12.698, 4.399, 13.233], [11.807, 1.122, 3.698], [12.706, 7.129, 7.281], [1.903, 6.759, 6.163], [1.382, 5.385, 12.615], [9.555, 6.306, 0.307], [2.893, 3.769, 8.062], [4.905, 5.188, 14.109], [4.98, 13.977, 5.775], [5.799, 8.263, 10.534], [0.51, 0.887, 9.238], [12.734, 8.15, 0.5], [0.601, 9.601, 11.745], [5.457, 5.69, 3.399], [9.201, 12.043, 13.191], [9.915, 6.035, 4.899], [6.489, 11.135, 7.615], [2.119, 9.162, 13.728], [2.209, 12.278, 10.11], [12.316, 11.45, 0.969], [6.234, 3.931, 6.274], [6.547, 2.28, 4.366], [5.636, 10.206, 13.918]], "Se": [[0.175, 11.612, 4.229], [1.039, 6.104, 3.966], [6.708, 4.867, 12.548], [12.579, 9.581, 2.505], [0.912, 12.463, 12.095], [13.116, 4.952, 1.157], [2.162, 1.487, 7.598], [11.473, 9.119, 7.93], [7.871, 7.218, 9.908], [5.548, 12.392, 12.76], [8.672, 2.998, 3.475], [6.638, 10.923, 1.601], [0.896, 5.029, 7.51], [3.646, 6.351, 12.41], [9.89, 11.194, 0.939], [3.464, 2.649, 13.774], [12.626, 10.018, 13.424], [2.876, 13.717, 4.609], [0.298, 8.429, 6.825], [0.489, 13.02, 8.446], [7.534, 9.101, 13.075], [6.916, 1.163, 12.802], [4.47, 12.485, 7.628], [5.079, 0.045, 1.481], [3.244, 9.915, 4.494], [3.86, 3.727, 5.806], [2.179, 9.9, 9.916], [9.219, 10.242, 5.184], [1.452, 3.65, 10.883], [0.707, 7.543, 0.388], [12.155, 6.959, 4.937], [11.175, 13.418, 13.218], [8.179, 12.705, 8.174], [6.417, 12.547, 4.448], [5.809, 10.56, 9.89], [9.358, 5.786, 7.233], [5.349, 3.402, 2.605], [10.908, 5.097, 1.947], [3.436, 0.623, 10.85]], "Te": [[1.644, 11.209, 0.906], [3.194, 6.671, 2.515], [11.851, 11.657, 9.877], [11.096, 6.391, 12.565], [11.306, 12.665, 6.476], [0.353, 3.212, 4.596], [10.687, 13.157, 3.767], [9.61, 10.371, 11.17], [0.389, 7.046, 10.841], [13.861, 0.587, 5.232], [12.714, 1.914, 7.918], [7.38, 13.811, 10.668], [5.831, 7.679, 6.512], [8.355, 4.003, 14.288], [13.972, 1.402, 13.38], [8.716, 1.348, 9.014], [6.119, 2.107, 8.196], [8.601, 8.12, 3.887], [6.081, 7.138, 1.253], [11.274, 2.254, 13.657], [10.294, 2.511, 5.416], [0.202, 0.446, 1.465], [4.321, 6.986, 8.68], [2.512, 0.04, 13.186], [12.102, 3.932, 9.819], [9.414, 3.646, 10.476], [11.527, 14.249, 10.809], [1.859, 2.432, 2.421]]}}, "structure_relaxed_by_dft": {"cubic_cell_side_angstrom": 14.464, "positions_angstrom": {"As": [[1.266, 9.849, 3.064], [8.155, 7.76, 7.9], [3.515, 3.363, 11.411], [6.974, 13.461, 14.448], [4.901, 12.159, 2.796], [1.903, 12.024, 5.607], [11.628, 10.156, 5.827], [12.926, 4.66, 13.558], [11.758, 0.948, 3.865], [12.842, 7.038, 7.076], [1.893, 6.705, 5.965], [1.357, 5.714, 12.669], [9.438, 6.439, 0.06], [2.935, 3.987, 8.097], [4.892, 5.245, 14.301], [4.966, 13.921, 6.006], [5.526, 8.176, 10.387], [0.518, 1.153, 9.46], [12.862, 8.757, 0.13], [0.814, 9.803, 11.83], [5.473, 5.658, 3.416], [9.1, 11.527, 12.703], [9.843, 6.034, 4.928], [6.28, 11.002, 7.512], [2.345, 9.259, 13.783], [2.542, 12.733, 10.4], [11.714, 11.604, 1.0], [6.264, 4.113, 6.205], [6.525, 2.288, 4.443], [5.505, 10.052, 14.309]], "Se": [[0.095, 11.746, 3.999], [1.115, 5.905, 3.788], [6.596, 4.644, 12.71], [12.476, 9.709, 2.351], [1.63, 13.003, 12.593], [12.96, 5.594, 1.341], [2.192, 1.654, 7.774], [11.677, 8.953, 7.931], [7.399, 6.702, 9.897], [5.552, 12.183, 12.903], [8.692, 2.902, 3.541], [6.76, 10.912, 1.775], [0.876, 5.092, 7.445], [3.725, 6.399, 12.51], [9.788, 10.316, 0.259], [3.242, 2.739, 13.758], [13.198, 10.935, 13.636], [3.023, 13.946, 4.532], [0.268, 8.411, 6.462], [0.656, 13.268, 8.901], [7.149, 8.908, 13.12], [6.715, 0.962, 13.058], [4.173, 12.23, 7.614], [5.316, 14.293, 1.553], [3.075, 10.114, 4.731], [3.867, 3.791, 5.838], [2.412, 10.325, 10.11], [9.202, 10.202, 5.571], [1.226, 3.879, 10.93], [0.705, 7.837, 0.339], [12.092, 6.96, 4.798], [10.692, 13.363, 13.044], [7.84, 12.795, 7.863], [6.464, 12.621, 4.604], [6.419, 10.359, 9.851], [9.393, 5.754, 7.291], [5.312, 3.343, 2.655], [10.709, 5.34, 1.879], [3.584, 1.005, 10.627]], "Te": [[2.084, 11.291, 0.999], [3.257, 6.761, 2.531], [12.473, 11.572, 9.96], [11.168, 6.287, 12.521], [11.533, 12.561, 6.871], [0.375, 3.073, 4.672], [10.552, 13.143, 4.211], [10.112, 10.236, 10.628], [0.747, 7.345, 10.746], [13.91, 0.512, 5.278], [12.728, 1.819, 8.116], [7.298, 13.8, 10.24], [5.963, 7.717, 6.309], [8.319, 4.054, 0.004], [13.821, 0.826, 13.335], [8.515, 1.543, 9.039], [6.003, 2.413, 8.222], [8.559, 8.222, 4.066], [6.215, 7.152, 1.273], [11.646, 2.418, 14.137], [10.327, 2.585, 5.489], [0.356, 0.325, 1.401], [4.048, 7.405, 8.32], [3.943, 0.233, 13.127], [11.813, 3.731, 9.997], [9.938, 2.399, 11.512], [11.439, 14.089, 10.685], [1.482, 2.722, 2.105]]}}, "run_times": ["melt and quench on a learned NEP in LAMMPS, and an anneal on PET-MAD-S 1.6, 6 runs (97 to 103 atoms): 814 to 1,499 s each on 4 vCPUs (AMD EPYC, Intel Xeon).", "r²SCAN+rVV10 relaxation in VASP, 6 runs (97 to 103 atoms): 1,382 to 3,328 s each on 16 vCPUs (AMD EPYC, Intel Xeon).", "r²SCAN response to a field in VASP, 4 runs (97 to 103 atoms): 2,540 to 3,427 s each on 16 vCPUs (AMD EPYC).", "r²SCAN+rVV10 force constants in VASP, 4 runs (97 to 103 atoms): 635 to 1,044 s each on 16 vCPUs (AMD EPYC, Intel Xeon).", "r²SCAN+rVV10 elastic constants in VASP, 6 runs (97 to 103 atoms): 751 to 1,462 s each on 16 vCPUs (AMD EPYC, Intel Xeon).", "HSE06 levels in VASP, 4 runs (97 to 103 atoms): 154 to 370 s each on 16 vCPUs (AMD EPYC).", "r²SCAN optical spectrum in VASP, 4 runs (97 to 103 atoms): 423 to 846 s each on 16 vCPUs (AMD EPYC)."]}